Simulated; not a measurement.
{"formula": "LuCuSi", "space_group": "P6_3/mmc", "property": "band gap", "method": {"name": "HSE06, without phonons or spin–orbit coupling", "program": "dft", "known_error": "In our tests HSE06 closed several narrow gaps, of up to 0.3 eV, and an optical one of 0.75 eV. A zero can also be false where the real crystal has a lower symmetry."}, "values": {"band_gap_eV": 0.0}, "structure": {"cell": {"a": 4.066, "c": 7.275}, "sites": [["Lu", "2a", 0, 0, 0], ["Cu", "2c", "1/3", "2/3", 0.25], ["Si", "2d", "1/3", "2/3", 0.75]], "relaxed_in": "r²SCAN", "starting_structure": "a measured one from the Crystallography Open Database"}, "ground_state": {"method": "r²SCAN", "program": "dft", "energy_above_hull_meV_per_atom": 0, "band_gap_eV": 0.0, "magnetic_order": "none"}, "run_times": {"this_property": ["HSE06 single point with band energies (6 atoms, 196 k-points, bands at 4 k-points): 53 s on 16 vCPUs (AMD EPYC)."]}}